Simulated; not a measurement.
{"formula": "TiMn2Co", "space_group": "F-43m", "property": "Bader charges", "method": {"name": "r²SCAN, with Bader's analysis of the density", "program": "our DFT code", "known_error": "In our tests on over 100 crystals, our DFT code's and VASP's mean charges of an element differed by 0.01 e in the median, and by about 0.3 e at most, in perchlorates, where our DFT code's match a calculation with all the electrons."}, "notes": ["Sites are numbered by element in the order of the structure's list, and are given only where an element's atoms differ by 0.05 e or more.", "A Bader charge is not an oxidation state: in a salt it's usually smaller, and in an alloy it also counts how the atoms share the space.", "Our own script averages the atoms' charges, and gives any maximum of the density on a bond between two like atoms of a non-metal or metalloid to those atoms.", "Electrons between the atoms, as in an electride, count as an atom's unless the density has a maximum there.", "The remaining notes are on the crystal's structure and ground state.", "r²SCAN puts the magnetic metals Cr, Fe and Co too low in energy beside many of their compounds, so one that has been made can seem unstable, most of all where that element is among its competing phases.", "r²SCAN can give a metal moments that are too large, or that the real one lacks, and can choose the wrong order.", "r²SCAN's large moments on Mn made several metals' volumes over 5% too large in our tests."], "values": {"mean_charges_e": {"Ti": 1.23, "Mn": -0.08, "Co": -1.06}, "charges_of_unlike_sites_e": {"Mn1": 0.03, "Mn2": -0.19}, "mean_basin_volumes_Å3": {"Ti": 10.2, "Mn": 13.8, "Co": 16.0}}, "structure": {"cell": {"a": 5.989}, "sites": [["Ti", "4a", 0, 0, 0], ["Mn", "4b", 0.5, 0.5, 0.5], ["Mn", "4c", 0.25, 0.25, 0.25], ["Co", "4d", 0.75, 0.75, 0.75]], "relaxed_in": "r²SCAN", "starting_structure": "a calculated one from the Open Quantum Materials Database"}, "ground_state": {"method": "r²SCAN", "program": "our DFT code", "energy_above_hull_meV_per_atom": 105, "magnetic_order": "ferrimagnetic"}, "run_times": {"this_property": ["Our DFT code, r²SCAN single point with Bader charges (4 atoms, 16×16×16 k-mesh, spin-polarised): 91 s on 4 vCPUs (Intel Xeon)."]}}